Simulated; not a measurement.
{"formula": "Ba3GeO", "space_group": "Imma", "property": "band gap", "method": {"name": "HSE06, without phonons or spin–orbit coupling, but for the values that name the coupling", "program": "dft"}, "notes": ["The change that spin–orbit coupling makes to the gap is from HSE06 made self-consistent with it."], "values": {"band_gap_eV": 0.31, "gap_type": "direct", "valence_top_at": "Γ", "conduction_bottom_at": "Γ", "least_direct_gap_eV": 0.31, "band_gap_with_spin_orbit_eV": 0.3, "least_direct_gap_with_spin_orbit_eV": 0.3}, "measured": ["Measured on Ba3GeO (orthorhombic inverse perovskite, Pnma): band gap 0.58 eV (ceramic, 300 K, diffuse reflectance).", "Measured on Ba3GeO (Pnma): optical gap 0.58 eV (at an unstated temperature, by diffuse reflectance, on a polycrystal)."], "structure": {"cell": {"a": 7.532, "b": 10.717, "c": 7.544}, "sites": [["Ba", "4e", 0, 0.25, 0.0784], ["Ba", "8g", 0.25, 0.5405, 0.25], ["Ge", "4e", 0, 0.25, 0.5109], ["O", "4a", 0, 0, 0]], "relaxed_in": "r²SCAN+rVV10", "starting_structure": "a calculated one from the Alexandria database"}, "ground_state": {"method": "r²SCAN+rVV10", "program": "dft", "energy_above_hull_meV_per_atom": 0, "band_gap_eV": 0.19, "magnetic_order": "none"}, "notes_on_the_results": {"on_the_method": {"known_error": "In our tests on 27 semiconductors to which it gave under 1 eV, HSE06 missed the measured gap by 0.2 eV on average."}}, "run_times": {"this_property": ["HSE06 single point, 2 runs (10 atoms): 16 s (3×3×3 k-mesh) and 18 s (48 k-points) on 16 vCPUs (AMD EPYC).", "HSE06 single point with band energies, 5 runs (10 atoms, bands at 4 k-points): from 21 s (3×3×3 k-mesh) to 28 s (48 k-points) on 16 vCPUs (AMD EPYC), summing to 2.1 min.", "r²SCAN+SOC single point with band energies (10 atoms, 48 k-points, with a search for the band edges over many further k-points): 15 s on 16 vCPUs (AMD EPYC).", "HSE06+SOC single point (10 atoms, 3×3×3 k-mesh): 70 s on 16 vCPUs (AMD EPYC).", "HSE06+SOC single point with band energies, 3 runs (10 atoms, 3×3×3 k-mesh, bands at 4 k-points): 2.8 to 3.6 min each on 16 vCPUs (AMD EPYC), summing to 9.4 min.", "r²SCAN single point, 2 runs (10 atoms): 8 s (3×3×3 k-mesh) and 15 s (5×5×5 k-mesh) on 4 vCPUs (AMD EPYC).", "r²SCAN single point with band energies (10 atoms, 72 k-points, bands at 92 k-points): 11 s on 16 vCPUs (AMD EPYC).", "r²SCAN single point with band energies, 2 runs (10 atoms, 72 k-points, bands at 4 k-points): 9 to 12 s each on 4 vCPUs (AMD EPYC).", "Together these used 3.7 vCPU-hours."]}}